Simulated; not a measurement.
{"subject": "GaP with Ge on 3.12% of the Ga sites (7.7×10²⁰ cm⁻³)", "series": ["Dopants on 3.12% of the Ga sites of GaP (7.7×10²⁰ cm⁻³)", "Ge on Ga in GaP"], "host": {"name": "GaP", "space_group": "F-43m", "conventional_vectors_ang": {"a": [5.452, 0.0, 0.0], "b": [0.0, 5.452, 0.0], "c": [0.0, 0.0, 5.452]}, "about": "Its lattice was relaxed beforehand in our DFT code, with r²SCAN.", "conduction_edge_at": "0.86 of the way from Γ to X", "valence_edge_at": "Γ"}, "cell": {"about": "One neutral dopant in a periodic cell with the undoped lattice, so the dopants form an ordered array, all of them substitutional, with no pairs, clusters or compensating defects. It doesn't show whether so much can be dissolved, or how much of it would be active in a real sample. In particular, one neutral dopant can't form a negative DX centre by taking another's electron.", "formula": "Ga31P32Ge", "nearest_dopants_apart_ang": 10.9, "vectors_ang": [[10.904, 0.0, 0.0], [0.0, 10.904, 0.0], [0.0, 0.0, 10.904]]}, "structure": {"method": "r²SCAN in VASP 6.6.1 (our patched build), on a k-mesh of 3×3×3, through Γ, with our own optimiser. PBEsol first relaxed 6 starts with no symmetry in a cell of 64 atoms: the dopant on its site, with its neighbours moved out or in, with a bond broken in either of two ways, and shaken. r²SCAN then relaxed the lowest few there, each with the symmetry that it nearly had, and the best once more with no symmetry and a bond stretched. A form with less symmetry is taken only if it's lower by about 0.03 eV. In r²SCAN, a dopant whose valence differs from the replaced atom's began with a moment, and unless one is given lost it, or was lower without it. A hybrid's own relaxation, which wasn't run, might trap a carrier that this leaves free.", "site": "Ga site, beside 4 P", "point_group": "-43m", "keeps_the_site's_symmetry": true, "dopant's_move_ang": 0.0, "bonds_ang": ["P 2.386", "P 2.386", "P 2.386", "P 2.386"], "the_replaced_atom's_bonds_ang": ["P 2.361", "P 2.361", "P 2.361", "P 2.361"], "atoms_near_the_dopant_ang": ["Ge 0.000 0.000 0.000", "P -1.378 -1.378 1.378", "P -1.378 1.378 -1.378", "P 1.378 -1.378 -1.378", "P 1.378 1.378 1.378", "Ga -0.014 2.734 2.734", "Ga 0.015 2.734 -2.734", "Ga 0.015 -2.734 2.734", "Ga -0.014 -2.734 -2.734", "Ga 2.734 -0.014 2.734", "Ga 2.734 0.015 -2.734", "Ga 2.734 2.734 -0.014", "Ga 2.734 -2.734 0.015", "Ga -2.734 0.015 2.734", "Ga -2.734 -0.014 -2.734", "Ga -2.734 2.734 0.015", "Ga -2.734 -2.734 -0.014"]}, "lattice_strain": {"method": "r²SCAN in VASP 6.6.1 (our patched build): the doped cell's stress, less the undoped cell's and corrected for the plane waves' cutoff and the forces left on its atoms, over the host's stiffness. This is the strain that would free the cell, to first order, averaged over the dopant's orientations. It includes the free carriers' own effect. The bands below are at the undoped lattice, and the gap's further change is the undoped host's under this strain, in r²SCAN.", "known_error": "Against measured lattices, for 17 dopants in Si, Ge, diamond, GaAs, GaSb and two oxides, the median error in the strain over the dopants' density was 0.25 Å³, or 9%, with every sign right, which passed our check. In those oxides, Nb's in SrTiO₃ was 1% too large, and Sn's in In₂O₃ 37% too small. It has no layered host.", "mean_linear_strain_percent": 0.053, "linear_strain_over_the_dopants'_density_ang3": 0.69, "gap's_further_change_eV": 0.003}, "bands": {"method": "Each method is a self-consistent run in VASP 6.6.1 (our patched build) on the structure above, with a Gaussian smearing of 0.08 eV and no spin–orbit coupling. Our own script unfolds its orbitals by projecting them on the host's Bloch states. A doped cell's band edge is where most of the weight of the host's edge state has gone, so the dopant's own states may lie in the gap beyond it. Where the dopant splits degenerate states, an edge or valley is the mean of those that fold onto one k-point of the cell. Changes are from the same cell with no dopant, and an edge's own shift is against the mean potential at the cores of the host's atoms beyond the dopant's neighbours. A share on an atom is that of the weight within all the atoms' spheres. Carriers count as free where over half of their orbital (or 35%, if that gives a whole number of them) lies on the host's few states nearest the edge, or nearly all on its nearest dozen, and the edge itself holds some. Two filled orbitals that share one such state evenly count as one. The plane waves reach 430 eV, with the PAW files Ga_d_GW, Ge_d_GW and P_GW. Levels are from the doped cell's valence edge, and their ranges are over the k-points that were run. The dopant's own are the states with over a quarter of their weight on it, within the energies that were looked at. For these levels, an edge that isn't well defined is taken as the undoped cell's, aligned by the potential at the cores, or, in a cell with no free carriers or partly filled band, as its lowest empty level, if that is higher.", "known_error": "Which of a dopant's carriers are bound, and its own levels, weren't checked against measurements, and one dopant in a cell can't be a mixture of charge states. Mo on 6.25% of In₂O₃'s In sites has no free electrons here in HSE06, though measured Mo-doped films have 2 to 5×10²⁰ cm⁻³. In our tests on F in ZnO and Al in Si, a cutoff of 620 eV with finer grids moved the meta-GGAs' change of gap, Fermi level and mass by at most 1%. For Al in 54 atoms of Si, a finer k-mesh moved HSE06's by 3%, 1% and under 1%. The array's shape matters. For 147 dopants in two shapes of cell, scaled to one concentration, r²SCAN's change of gap differed by a median of 0.012 eV (28% of it), and for one in ten by over 0.04 eV, or more than its own size. ", "r²SCAN, a meta-GGA": {"k_mesh": "6×6×6, shifted off Γ", "spin": "It was started with a moment, and lost it.", "outcome": "The dopant mixes so strongly with the host's conduction band that its electrons are neither clearly free nor clearly bound, so they are given no number, Fermi level or mass.", "undoped_gap_eV": 1.85, "conduction_edge": {"note": "It isn't well defined, since the dopant spreads its weight over levels that lie well apart.", "split_between": [{"shift_eV": -0.143, "weight_percent": 59}, {"shift_eV": 0.029, "weight_percent": 33}]}, "valence_edge": {"shift_eV": -0.035, "weight_kept_percent": 100, "on_the_dopant_percent": 0.5}, "next_valleys": [{"band": "conduction", "at": "L", "from_the_edge_when_undoped_eV": 0.184, "change_eV": null}, {"band": "conduction", "at": "Γ", "from_the_edge_when_undoped_eV": 0.486, "change_eV": null}], "notes": ["It may also have a state with a moment, as another method does. Their energies weren't compared."]}, "TASK, a meta-GGA made for band gaps": {"k_mesh": "6×6×6, shifted off Γ", "spin": "It was started with a moment, and the array's moments are all parallel. An edge's level is the two spins' mean.", "outcome": "The dopant mixes so strongly with the host's conduction band that its electrons are neither clearly free nor clearly bound, so they are given no number, Fermi level or mass.", "moment_bohr_magnetons": {"in_the_dopant's_sphere": 0.09, "in_its_neighbours'": 0.14}, "undoped_gap_eV": 2.371, "conduction_edge": {"note": "It isn't well defined, since the dopant spreads its weight over levels that lie well apart.", "split_in_the_minority_spin_between": [{"shift_eV": -0.157, "weight_percent": 49}, {"shift_eV": 0.032, "weight_percent": 38}, {"shift_eV": 0.225, "weight_percent": 10}]}, "valence_edge": {"shift_eV": -0.025, "weight_kept_percent": 100, "on_the_dopant_percent": 0.5, "minority_spin_over_majority_eV": 0.01}, "next_valleys": [{"band": "conduction", "at": "L", "from_the_edge_when_undoped_eV": 0.232, "change_eV": null}, {"band": "conduction", "at": "Γ", "from_the_edge_when_undoped_eV": 0.796, "change_eV": null}], "impurity_bands_in_the_gap": [{"spin": "majority", "mean_eV": 2.26, "range_eV": [1.87, 2.4], "filled_percent": 73, "on_the_dopant_percent": 25, "on_its_neighbours_percent": 37, "can_hold_electrons": 1}], "energies_looked_at_eV": [-1.1, 3.5]}, "LAK, a meta-GGA made for gaps and bonding": {"k_mesh": "6×6×6, shifted off Γ", "spin": "It was started with a moment, and the array's moments are all parallel. An edge's level is the two spins' mean.", "outcome": "The dopant mixes so strongly with the host's conduction band that its electrons are neither clearly free nor clearly bound, so they are given no number, Fermi level or mass.", "moment_bohr_magnetons": {"in_the_dopant's_sphere": 0.1, "in_its_neighbours'": 0.13}, "undoped_gap_eV": 2.245, "conduction_edge": {"note": "It isn't well defined, since the dopant spreads its weight over levels that lie well apart.", "split_in_the_majority_spin_between": [{"shift_eV": -0.226, "weight_percent": 34}, {"shift_eV": -0.002, "weight_percent": 56}, {"shift_eV": 0.212, "weight_percent": 9}]}, "valence_edge": {"shift_eV": -0.034, "weight_kept_percent": 100, "on_the_dopant_percent": 0.5, "minority_spin_over_majority_eV": 0.008}, "next_valleys": [{"band": "conduction", "at": "L", "from_the_edge_when_undoped_eV": 0.23, "change_eV": null}, {"band": "conduction", "at": "Γ", "from_the_edge_when_undoped_eV": 0.665, "change_eV": null}], "impurity_bands_in_the_gap": [{"spin": "majority", "mean_eV": 2.2, "range_eV": [1.83, 2.34], "filled_percent": 71, "on_the_dopant_percent": 25, "on_its_neighbours_percent": 36, "can_hold_electrons": 1}], "energies_looked_at_eV": [-1.0, 3.3]}, "no_result": {"HSE06": "It wasn't run in this cell."}}, "run_times": ["PBEsol relaxation of a doped cell in VASP, 6 runs (64 atoms): 207 to 436 s each on 8 vCPUs (AMD EPYC, Intel Xeon).", "r²SCAN relaxation of a doped cell in VASP, 3 runs (64 atoms): 582 to 5,937 s each on 32 vCPUs (AMD EPYC, Intel Xeon).", "r²SCAN bands of the doped cell in VASP, 2 runs (64 atoms): 881 to 4,340 s each on 32 vCPUs (AMD EPYC).", "r²SCAN stress of the doped cell in VASP (64 atoms): 3,598 s on 32 vCPUs (AMD EPYC).", "r²SCAN stress of the undoped cell in VASP (64 atoms): 1,033 s on 32 vCPUs (Intel Xeon).", "r²SCAN bands of the undoped cell in VASP (64 atoms): 984 s on 32 vCPUs (AMD EPYC).", "r²SCAN bands of the undoped cell with carriers in a uniform background in VASP (64 atoms): 1,163 s on 32 vCPUs (AMD EPYC).", "TASK bands of the doped cell in VASP (64 atoms): 5,391 s on 32 vCPUs (AMD EPYC).", "TASK bands of the undoped cell in VASP (64 atoms): 1,492 s on 32 vCPUs (AMD EPYC).", "LAK bands of the doped cell in VASP (64 atoms): 2,394 s on 32 vCPUs (Intel Xeon).", "LAK bands of the undoped cell in VASP (64 atoms): 541 s on 32 vCPUs (AMD EPYC)."]}